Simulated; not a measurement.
{"property": "XPS core-level shifts at a defect", "host": "bixbyite Y₂O₃", "formula": "Y2O3", "space_group": "Ia-3", "defect": "Al on a site of Y next to a vacancy of O", "symbol": "Al_Y–v_O(-2)", "charge": -2, "series": ["Core-level shifts of Al in bixbyite Y₂O₃", "Core-level shifts of the host's atoms around a guest on a site of Y next to a vacancy of O in bixbyite Y₂O₃"], "method": "Every value is calculated by DFT, and not measured, in the plane-wave PAW program VASP 6.6.1. The cell has 160 sites, on a lattice from r²SCAN in our DFT code, with one mean-value k-point, a cutoff of 410 eV and the PAW files Al_GW, O and Y_sv. The start is the lowest state of this charge in an earlier search of many sites, shapes and spins, in r²SCAN and HSE06. Its relaxation is in the meta-GGA r²SCAN, as a closed shell. That state's bonds, charges and core levels are used to choose at most three atoms, within 5.5 Å of the defect. On that structure, r²SCAN, the screened hybrid HSE06 and the GGA PBEsol give each one's binding energy as the difference of two total energies (ΔSCF), without and with a whole core hole. Its electron leaves the cell, the valence electrons relax, and the atoms and the other core electrons are held. The hole has no spin, and there is no spin–orbit coupling. Such an energy holds a constant of the PAW file, so only its shift is given, from a reference in the same supercell. Our own code aligns each cell with the perfect one by its far atoms' core levels, and takes out the potential of a charged defect's images, as Kumagai and Oba's point charges (Phys. Rev. B 89, 195205) in the crystal's calculated static permittivity. Bader charges are from critic2, with the smooth valence density summed in the whole density's basins, so they can differ from all-electron ones. The warm-ups start from neutral atoms' density, which in a charged cell draws a harmless warning from VASP's mixer (BRMIX).", "definitions": "A positive shift is to a higher binding energy. It's that between two peaks of one sample, with one Fermi level, in the limit of few defects. A defect that moves the Fermi level also moves all the peaks together, which isn't counted. A charged defect's own potential is counted, with no screening by free carriers or by a nearby defect of the other sign. The initial-state part is from the Kohn–Sham core level in the ground state, and the screening part is the rest, which is negative where the electrons screen the hole better than at the reference. The final state is the one that an SCF with a closed shell reached, and there are no satellites, widths or intensities. Few atoms lie beside a dilute defect, so a shift doesn't show that its peak could be seen. A small v is a vacancy.", "lab_check": "This method missed its lab check, whose mark was a mean miss of 25%. On 36 shifts of a host's atom with one or two known bonds changed, r²SCAN's mean miss was 0.63 eV, or 56% of the measured shifts' mean size (59% in HSE06 and 52% in PBEsol). Of the 34 that were measured at 0.3 eV or more, it gave 33 the right sign and 1 almost no shift, but it gave the smaller shift of Si–H in silicon the wrong sign. All are lines of O, C, Si, Ge or As, so no metal's line was checked, and none was measured at a lone defect in a bulk crystal. They are of the same bond at a surface, at an interface or in a film, where its strain, screening and charge differ. Our shift was too large in 13 of the 14 where our defect was charged (mostly O–H), and too small in 15 of the 22 where it was neutral. On 6 shifts between two forms of a guest, mostly in heavily doped or implanted samples, r²SCAN's mean miss was 2.55 eV (89%), with every sign right. Most of that miss is from two shifts in SiO₂ between forms of opposite charge, which it made about 2.5 times too large.", "known_error": "In our tests in r²SCAN, a cell about twice as large moved 35 shifts at 16 charged defects by a mean 0.02 eV (1.5% of their mean size) and at most 0.08, and 12 shifts at 6 neutral ones by a mean 0.04 eV (6%) and at most 0.15, at a deep defect in silicon. A cutoff of 600 eV with harder PAW files for the light elements moved 20 shifts by a mean 0.01 eV (0.7%). Like atoms' core levels in the perfect cells differ by up to 0.04 eV, and mostly by under 0.01, so a shift of under 0.1 eV means little. Searching 61 defects again, with three times the random moves, found a lower state at 7 of their 183 stable charges (4%).", "notes": ["Any electrons in the empty site are counted in its neighbours' Bader charges, and can be shared out unevenly among like atoms, so only their sum is reliable.", "In our tests on a few gas molecules, the frozen core of this PAW file for Al put two Al 2p shifts a mean 0.15 eV (12%) off all-electron ΔSCF's in PySCF."], "lines": [{"line": "Al 2p", "atom": "Al1", "which": "the defect's own Al", "neighbours_in_r²SCAN": "2 O at 1.83 Å", "Bader_charge_in_r²SCAN_e": 0.41, "against": "the line of Al_Y(0) in the same crystal", "shift_eV": {"r²SCAN": -2.59, "HSE06": -2.52, "PBEsol": -2.25}, "agreement_between_methods": "The three methods agree on the sign. They span 0.34 eV, or 14% of their mean size.", "parts_in_r²SCAN_eV": {"initial_state": -1.47, "screening": -1.12}, "alignment_and_images_included_in_r²SCAN_eV": -0.47, "reference_sites_in_r²SCAN": [{"neighbours": "4 O at 1.85 to 1.89 Å", "Bader_charge_e": 2.48}]}, {"line": "O 1s", "atom": "O2", "which": "the O whose bonds the defect changes most, or one of several such, which is on or near a site of its own, 1.8 Å from the nearest part of the defect", "neighbours_in_r²SCAN": "1 Al at 1.83 Å and 3 Y at 2.28 to 2.39 Å", "Bader_charge_in_r²SCAN_e": -1.58, "against": "the line of O in the perfect crystal", "shift_eV": {"r²SCAN": -0.32, "HSE06": -0.35, "PBEsol": -0.3}, "agreement_between_methods": "The three methods agree on the sign. They span 0.05 eV, or 15% of their mean size.", "parts_in_r²SCAN_eV": {"initial_state": -0.29, "screening": -0.03}, "alignment_and_images_included_in_r²SCAN_eV": -0.48, "reference_sites_in_r²SCAN": [{"neighbours": "4 Y at 2.25 to 2.33 Å", "Bader_charge_e": -1.47}]}, {"line": "Y 3d", "atom": "Y4", "which": "the Y whose bonds the defect changes most, or one of several such, which is on or near a site of its own, 2.2 Å from the nearest part of the defect", "neighbours_in_r²SCAN": "5 O at 2.24 to 2.44 Å", "Bader_charge_in_r²SCAN_e": 1.93, "against": "the line of Y on the same kind of site in the perfect crystal", "shift_eV": {"r²SCAN": -1.38, "HSE06": -1.48, "PBEsol": -1.24}, "shift_from_the_mean_line_of_all_its_sites_eV": {"r²SCAN": -1.41, "HSE06": -1.5, "PBEsol": -1.26}, "agreement_between_methods": "The three methods agree on the sign. They span 0.24 eV, or 18% of their mean size.", "parts_in_r²SCAN_eV": {"initial_state": -0.58, "screening": -0.8}, "alignment_and_images_included_in_r²SCAN_eV": -0.47, "reference_sites_in_r²SCAN": [{"share": 0.25, "neighbours": "6 O at 2.28 Å", "Bader_charge_e": 2.21, "shift_from_the_mean_eV": 0.08}, {"is_this_atom's": true, "share": 0.75, "neighbours": "6 O at 2.25 to 2.33 Å", "Bader_charge_e": 2.2, "shift_from_the_mean_eV": -0.03}]}], "structure_in_r²SCAN": {"shape": "One Al lies between the sites, with 2 O at 1.83 Å. A 6-fold site of Y is empty, 1.12 Å from the Al. A 4-fold site of O is empty, 2.10 Å from the Al. The two empty sites are 2.27 Å apart. The empty site of Y is of kind 2 of 2, which has 6 O at 2.25 to 2.33 Å in the perfect crystal.", "largest_force_eV_per_Å": 0.03, "triplet_above_the_closed_shell_at_this_structure_and_k_point_eV": 0.47, "nearest_and_most_shifted_atoms": {"columns": "atom, x, y and z (Å from the defect's middle), Bader charge (e), and initial-state shift (eV; Al 2p, O 1s and Y 3d) from its own site in the perfect crystal, or for one of the defect's own atoms from its reference", "rows": ["Al1 0.805 0.069 0.193 +0.41 -1.47", "O2 1.519 -0.257 1.849 -1.58 -0.29", "O3 1.536 1.657 -0.360 -1.59 -0.25", "Y4 0.468 -2.265 -1.848 +1.93 -0.58", "Y5 -2.313 0.730 -1.909 +1.96 -0.52", "Y6 -2.294 -1.963 0.425 +2.08 -0.46", "O7 -0.994 2.194 2.553 -1.43 -1.20", "O8 -1.443 -1.029 2.162 -1.45 -0.94", "O9 -1.457 2.355 -0.735 -1.45 -0.97", "O10 -0.890 -3.530 -0.426 -1.48 -0.34", "O11 -3.661 -0.381 -0.447 -1.48 -0.36", "Y12 2.955 0.526 -1.899 +2.10 -0.58", "Y13 2.941 -1.959 0.964 +2.12 -0.52", "O14 1.537 -0.754 -3.110 -1.47 -0.51", "O15 -1.262 -3.156 -3.313 -1.48 -0.54", "Y16 -2.269 3.263 1.080 +2.19 -0.68", "Y17 -2.289 0.660 3.327 +2.20 -0.80", "Y18 0.314 3.667 3.379 +2.19 -0.62", "O19 -3.382 4.513 -0.543 -1.46 -0.60"]}, "references": {"Al_Y(0)": "One Al lies on a 6-fold site of Y, with 4 O at 1.85 to 1.89 Å. The site of Y that holds Al is of kind 2 of 2, which has 6 O at 2.25 to 2.33 Å in the perfect crystal."}, "primitive_cell_Å": ["5.3045 5.3045 5.3045", "5.3045 -5.3045 -5.3045", "-5.3045 5.3045 -5.3045"], "supercell_matrix": [[-1, 1, 0], [0, -1, 1], [1, 2, 1]], "nearest_image_Å": 15}, "run_times": ["r²SCAN relaxation in VASP, with core levels and a triplet's single point, 2 runs (159 to 160 atoms): 1,263 to 2,493 s each on 16 vCPUs (AMD EPYC, Intel Xeon).", "r²SCAN relaxation of the perfect cell in VASP, with core levels and Bader charges (160 atoms): 566 s on 16 vCPUs (AMD EPYC).", "r²SCAN single point in VASP, and its Bader charges in critic2, 3 runs (159 to 160 atoms): 505 to 1,058 s each on 16 vCPUs (AMD EPYC, Intel Xeon).", "r²SCAN single points without a core hole and with each, in VASP, from a semilocal warm-up, 4 runs (159 to 160 atoms): 532 to 3,636 s each on 16 vCPUs (AMD EPYC).", "HSE06 single point without a core hole, in VASP, from a semilocal warm-up, 3 runs (159 to 160 atoms): 2,312 to 4,765 s each on 16 vCPUs (AMD EPYC).", "HSE06 single point with a core hole, in VASP, from a semilocal warm-up, 7 runs (159 to 160 atoms): 2,608 to 4,084 s each on 16 vCPUs (AMD EPYC, Intel Xeon).", "PBEsol single points without a core hole and with each, in VASP, from a semilocal warm-up, 4 runs (159 to 160 atoms): 437 to 1,552 s each on 16 vCPUs (AMD EPYC, Intel Xeon).", "PBEsol single point without a core hole, in VASP, from a semilocal warm-up (160 atoms): 256 s on 16 vCPUs (AMD EPYC)."]}